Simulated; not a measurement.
{"formula": "TbCoC", "space_group": "P4_2/mmc", "property": "phonon-limited electrical resistivity", "method": {"name": "An attempt at harmonic phonons and their coupling to each spin's electrons by linear response in PBEsol, without spin–orbit coupling", "program": "our DFT code", "known_error": "It leaves out magnons and disorder of the spins, and in our tests it gave 0.24 to 0.79 times the measured resistivities of seven magnets that are ordered at 300 K, and Fe's current a polarisation of 21%, against 77% measured in a film (arXiv:2412.20531), but no crystal in those tests has 4f moments."}, "notes": ["It's in PBEsol since we don't run r²SCAN's linear response on magnets.", "The remaining notes are on the crystal's structure and ground state.", "Tb is calculated as trivalent, with its 4f electrons held in the core, so their moment and levels are left out. Its PAW file is pslibrary's, regenerated with an added f projector that was set by agreement with VASP.", "r²SCAN can give a metal moments that are too large, or that the real one lacks, and can choose the wrong order."], "caution": "Some of these results are doubtful; see the notes after them.", "structure": {"cell": {"a": 3.634, "c": 6.982}, "sites": [["Tb", "2e", 0, 0, 0.25], ["Co", "2b", 0.5, 0.5, 0], ["C", "2c", 0, 0.5, 0]], "relaxed_in": "r²SCAN", "starting_structure": "a calculated one from the Materials Project"}, "values": {"resistivity_300K_microohm_cm": null}, "ground_state": {"method": "r²SCAN", "program": "our DFT code", "energy_above_hull_meV_per_atom": 0, "magnetic_order_without_4f_moments": "antiferromagnetic"}, "notes_on_the_results": {"notes": ["No value is given. PBEsol loses or turns 77% of its moments, so the response would be of another state than the ground state's. Either state may be the real one.", "Its moments change by 21% with the smearing and k-points of the linear response, so they are too fragile for it.", "The run wasn't on the structure given, but on the one to which it relaxes again in PBEsol."]}, "run_times": {"this_property": ["Our DFT code, PBEsol single point (24 atoms, 32 k-points, spin-polarised): 23 s on 4 vCPUs (AMD EPYC).", "Our DFT code, PBEsol single point (24 atoms, 245 k-points, spin-polarised): 21 s on 16 vCPUs (AMD EPYC).", "Our DFT code, PBEsol relaxation (24 atoms, 5×5×5 k-mesh, spin-polarised, 5 steps): 72 s on 16 vCPUs (AMD EPYC).", "Our DFT code, PBEsol DFPT electron–phonon coupling with its ground state and Boltzmann resistivity, stopped early after an imaginary phonon (24 atoms, 72 k-points, 9-point q-mesh, spin-polarised): 2.6 h on 60 vCPUs (Intel Xeon).", "Together these used 157 vCPU-hours."]}}